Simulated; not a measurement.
{"formula": "Cr2O5", "space_group": "P-1", "property": "electric field gradients and quadrupole couplings", "method": {"name": "r²SCAN+U+rVV10 (U = 1 eV on Cr)", "program": "dft", "known_error": "In our tests on 74 crystals, none a known magnet or with a U, 83 quadrupole couplings lay typically 10% from the measured ones, but small ones can be far off, and in four salts with nearly degenerate d orbitals Fe's Mössbauer splittings were mostly 1.6 to 3 times too large."}, "notes": ["The gradients are for atoms at rest. Vzz is the tensor's principal value of largest size. A coupling is the size of eQVzz/h, for the isotope's tabulated quadrupole moment Q (Stone, IAEA, INDC(NDS)-0833, 2021). A site's number counts its element's sites in the structure's order.", "The gradients are those of the magnetic state, whose order, uneven filling of the orbitals or slight distortion can give a site a gradient or an asymmetry that the structure's symmetry forbids. Where it makes a site's atoms differ, the largest is given. An NQR line leaves out the hyperfine field of that order, which would split it.", "The remaining notes are on the crystal's structure and ground state.", "r²SCAN+U+rVV10 can choose the wrong magnetic order, or give one to a crystal that really has none."], "caution": "Some of these results are doubtful; see the notes after them.", "structure": {"cell": {"a": 4.702, "b": 6.168, "c": 6.477, "alpha": 77.2, "beta": 88.82, "gamma": 87.67}, "sites": [["Cr", "2i", 0.3702, 0.1917, 0.3385], ["Cr", "2i", 0.3898, 0.7302, 0.1803], ["O", "2i", 0.058, 0.7409, 0.1756], ["O", "2i", 0.0424, 0.2064, 0.3601], ["O", "2i", 0.4914, 0.885, 0.3773], ["O", "2i", 0.5007, 0.4634, 0.3084], ["O", "2i", 0.4378, 0.206, 0.0571]], "relaxed_in": "r²SCAN+U+rVV10 (U = 1 eV on Cr)", "starting_structure": "a guess, made by putting other elements into another crystal's structure, and relaxing or resizing it with learned potentials"}, "values": {"sites": {"Cr1": {"Vzz_1e21_V_per_m2": 10.4, "asymmetry": 0.28, "isotope": "53Cr", "quadrupole_coupling_size_MHz": 37.7, "highest_NQR_line_MHz": 19.1}, "Cr2": {"Vzz_1e21_V_per_m2": -6.29, "asymmetry": 0.33, "isotope": "53Cr", "quadrupole_coupling_size_MHz": 22.8, "highest_NQR_line_MHz": 11.6}, "O1": {"Vzz_1e21_V_per_m2": -2.63, "asymmetry": 0.89, "Vzz_axis": "at 86° to its shortest bond (to Cr)", "isotope": "17O", "quadrupole_coupling_size_MHz": 1.63, "highest_NQR_line_MHz": 0.438}, "O2": {"Vzz_1e21_V_per_m2": 0.54, "asymmetry": 0.46, "Vzz_axis": "at 43° to its shortest bond (to Cr)", "isotope": "17O", "quadrupole_coupling_size_MHz": 0.335, "highest_NQR_line_MHz": 0.097}, "O3": {"Vzz_1e21_V_per_m2": -6.44, "asymmetry": 0.42, "Vzz_axis": "at 88° to its shortest bond (to Cr)", "isotope": "17O", "quadrupole_coupling_size_MHz": 3.99, "highest_NQR_line_MHz": 1.16}, "O4": {"Vzz_1e21_V_per_m2": 6.13, "asymmetry": 0.28, "Vzz_axis": "at 19° to its shortest bond (to Cr)", "isotope": "17O", "quadrupole_coupling_size_MHz": 3.79, "highest_NQR_line_MHz": 1.12}, "O5": {"Vzz_1e21_V_per_m2": -5.6, "asymmetry": 0.96, "Vzz_axis": "at 82° to its shortest bond (to Cr)", "isotope": "17O", "quadrupole_coupling_size_MHz": 3.47, "highest_NQR_line_MHz": 0.923}}}, "ground_state": {"method": "r²SCAN+U+rVV10", "program": "dft", "energy_above_hull_meV_per_atom": 169, "magnetic_order": "antiferromagnetic"}, "notes_on_the_results": {"notes": ["By Löwdin's projections, O3's p orbital along the axis of Vzz holds 1.74 electrons, and the two across it 1.59 each on average; O4's p orbital along the axis of Vzz holds 1.49 electrons, and the two across it 1.65 each on average; O5's p orbital along the axis of Vzz holds 1.71 electrons, and the two across it 1.56 each on average. These counts move charge from anions to cations, so they compare only between sites with like neighbours, and to about 0.03 electron. In our tests an imbalance of under 0.2 electron followed the gradient poorly.", "Where the asymmetry is near 1, Vzz's sign and axis say little.", "The remaining notes are on the crystal's structure and ground state.", "The crystal's relaxation moved far from the starting structure.", "Another structure of this formula, one from the Materials Project in space group Pmmn, lies 58 meV per atom below the crystal.", "The electrons with a U may settle in several states, and this is the lowest that a search found in this cell.", "In our tests on oxides of tetravalent or pentavalent Cr, so narrow a gap in r²SCAN with a U was typically a quarter of HSE06's. So it may be several times too narrow, though the only one that we could set against measurement was too wide."]}, "run_times": {"this_property": ["r²SCAN+U+rVV10 single point with electric field gradients (28 atoms, 120 k-points, spin-polarised): 65 s on 16 vCPUs (Intel Xeon).", "r²SCAN+U+rVV10 single point (28 atoms, 120 k-points, spin-polarised): 83 s on 16 vCPUs (Intel Xeon).", "Together these used 39 vCPU-minutes."]}}